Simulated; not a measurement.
{"formula": "NaCeMgBr6", "space_group": "P-31c", "property": "band gap", "method": {"name": "HSE06, without phonons or spin–orbit coupling", "program": "dft", "known_error": "We have no test on such magnets, and in our tests on 44 magnetic insulators of 3d metals HSE06 missed the measured gap by 0.7 eV on average."}, "notes": ["The remaining notes are on the crystal's structure and ground state.", "r²SCAN+U can choose the wrong magnetic order, or give one to a crystal that really has none."], "caution": "The crystal's structure or ground state is in some doubt; see the notes after the results.", "values": {"band_gap_eV": 4.83, "gap_type": "direct", "valence_top_at": "M", "conduction_bottom_at": "M", "least_direct_gap_eV": 4.83, "sizes_of_the_largest_moments_within_atomic_spheres_μB": {"Ce": 0.99}}, "structure": {"cell": {"a": 7.152, "c": 13.04}, "sites": [["Na", "2b", 0, 0, 0], ["Ce", "2c", "1/3", "2/3", 0.25], ["Mg", "2d", "2/3", "1/3", 0.25], ["Br", "12i", 0.025, 0.3632, 0.6294]], "relaxed_in": "r²SCAN+U (U = 1 eV on Ce)", "starting_structure": "a calculated one from the Alexandria database"}, "ground_state": {"method": "r²SCAN+U", "program": "dft", "energy_above_hull_meV_per_atom": 30, "band_gap_eV": 2.14, "magnetic_order": "ferromagnetic", "kind_of_order_is_decided_in_this_method": false}, "notes_on_the_results": {"notes": ["Both edges belong to the majority spin.", "The remaining notes are on the crystal's structure and ground state.", "The magnetic order is undecided, since the lowest states are too close to rank with confidence. The spins lie 7.2 Å or more apart and hardly couple, so they would be paramagnetic at all but the lowest temperatures."]}, "run_times": {"this_property": ["HSE06 single point with band energies (18 atoms, 18 k-points, bands at 3 k-points, spin-polarised): 5.4 min on 16 vCPUs (Intel Xeon)."]}}